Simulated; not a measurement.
{"subject": "Diffusion of one Mo adatom on W(110) with Au in a quarter of its top layer", "series": ["Adatoms on W(110) with Au in a quarter of its top layer, in which the adatom changes", "Mo adatoms on W(110), with a solute in a quarter of its top layer, in which the solute changes"], "substrate": "The cell has Au₄W₆₀ and one adatom, in 10.95 × 10.95 Å at 109°, and is 22.2 Å high. It was cut from the bcc crystal (a = 3.162 Å in r²SCAN+rVV10), with close-packed rows along x, and its lowest 32 atoms are held. The added element's arrangement is a chosen model, p(2×2), and wasn't compared with others, such as mixed, clustered or misfitted ones. The clean slab was relaxed in each semilocal method, also from one random shake, which found nothing lower by over 0.02 eV. No other reconstruction was tried, whatever the real face does.", "method": {"r²SCAN+rVV10": "Plane-wave PAW in the DFT code, with a cutoff of 450 eV (the middle of a smooth one), 3 × 3 k-points centred on Γ, Gaussian smearing of 0.15 eV extrapolated to zero, and a dipole correction. Spin is collinear, with a free moment. Each site and saddle is converged to 0.03 eV/Å on DFT's own forces, and each saddle's DFT curvature along its path is negative or nearly zero, unless a doubt says otherwise. Forces had an SCF tolerance of 1e-6 eV an atom, which is looser than the default. Each energy had the default, and the program's search for lower electronic states.", "PBEsol": "Converged in the same way at its own lattice constant (-0.2%), with a cutoff of 420 eV. r²SCAN+rVV10's points didn't give its barriers, so it had a search of its own, from those paths.", "RPBE": "Converged in the same way at its own lattice constant (+1.1%), with a cutoff of 420 eV. Its points began at r²SCAN+rVV10's, and it had no search of its own for other sites or paths.", "search": "The learned potential PET-MAD-S v1.6.0 and then PET-OMat-S v1.0.0, corrected to this case's 41 r²SCAN+rVV10 points, proposed the structures. From 14 unlike places it found 2 sites and traced 5 paths between sites, and 5 exchanges with one surface atom, of which DFT followed the lowest if it came within about 0.6 eV of the hops. Every energy here is DFT's, but which sites a saddle joins, and the stability of each point in other directions, rest on that corrected potential.", "left_out": "The energies have no zero-point or thermal part, and no spin–orbit coupling. The cell is neutral, and the surface has no defects but those named."}, "known_errors": ["No measurement on a strained, capped, alloyed or partly covered metal was compared. Against 87 measured barriers on flat faces, mostly of metals, r²SCAN+rVV10's median error is 26% (0.08 eV), more often too high than too low, which misses our mark of 20%. Between cases that share an adatom or a substrate and differ by over 0.1 eV, it has the right order in 169 of 186 pairs, with a mean error of 47% of the mean difference. The measurements have errors too, and those of different laboratories sometimes differ severalfold. On the 67 that all three have, the median errors are 25% in r²SCAN+rVV10, 26% in PBEsol and 19% in RPBE.", "Against 26 measured adsorption energies of metal atoms, nearly all on metals, r²SCAN+rVV10's median error is 26% (0.53 eV; always guessing the measured median gives 15%), and it binds too strongly in 21. That misses our mark of 10%.", "A harder search from other starts, begun on another potential, was made for 24 random cases of this sort. It changed none of 31 barriers by over 0.03 eV, and 2 more had a value in only one of the searches. Rearranged structures are only met by chance, and it met one over 0.1 eV below the usual search's lowest in 1 of those cases. In one its lowest site was 1.6 eV (20%) higher.", "In 15 random cases on flat metals, two more layers with a finer k-mesh and more vacuum changed barriers by a mean of 0.01 eV (2% of their mean size) and at most 0.03 eV, and adsorption energies by a mean of 0.04 eV (1% or less of their mean size) and at most 0.14 eV. In 1 case the larger cell gave no barrier. In one more the two cells' lowest sites were unlike structures, 2.8 eV apart.", "In 11 random cases on flat metals, a wider cell changed barriers by a mean of 0.01 eV (3% of their mean size) and at most 0.07 eV, and adsorption energies by a mean of 0.04 eV (1% of their mean size) and at most 0.11 eV. In one more the two cells' lowest sites were unlike structures, 1.1 eV apart."], "meanings": "An adsorption energy is from the clean slab and the free atom, and is negative where the atom binds. A barrier for hopping is the highest saddle on the lowest route that was found from the adatom's lowest site to a copy of it, less that site's energy. A structure counts as rearranged, and not as a site, if an atom of the slab has left its place, or if the adatom lies over 2 Å below where it would touch the slab from above (by covalent radii). In an exchange the adatom takes a surface atom's place, and that atom becomes the adatom. Its barrier also counts from the lowest site.", "energies_eV": {"barrier for hopping, in the easiest direction": {"r²SCAN+rVV10": 1.634, "PBEsol": 1.611, "RPBE": 1.734}, "barrier for exchange with a surface atom": {"r²SCAN+rVV10": 0.976, "PBEsol": 0.985, "RPBE": 0.866}, "adsorption energy": {"r²SCAN+rVV10": -5.153, "PBEsol": -6.206, "RPBE": -4.977}, "energy after an exchange, from the adatom's lowest site": {"r²SCAN+rVV10": -1.635}}, "agreement_between_methods": ["The barrier for hopping spans 0.123 eV among these 3 methods, or 7% of their mean size.", "The adsorption energy spans 1.229 eV among these 3 methods, or 23% of their mean size.", "Of the easiest hop and exchange, exchange is lower in r²SCAN+rVV10, PBEsol and RPBE.", "They agree on the sign of each energy that more than one of them gives."], "rates_per_second": {"about": "At 25, 100, 250 and 400 °C, for crossing one copy of that saddle from the site that its barrier counts from, by transition-state theory with no tunnelling or recrossing. Every method takes r²SCAN+rVV10's prefactors, which treat the adatom alone, on a held slab, as a quantum harmonic oscillator. The prefactors haven't been checked against measurements, and an error of 0.1 eV in a barrier changes a rate 49-fold at 25 °C and 5.6-fold at 400 °C.", "hopping, in the easiest direction": {"prefactor": "6.0e12, 5.9e12, 5.8e12, 5.8e12 (from vibrations of 3.4, 4.1 and 7.5 THz at the site, and 3.3 and 5.5 THz across the saddle)", "r²SCAN+rVV10": "1.4e-15, 5.0e-10, 1.1e-3, 3.4e0", "PBEsol": "3.5e-15, 1.0e-9, 1.8e-3, 5.0e0", "RPBE": "2.9e-17, 2.3e-11, 1.2e-4, 6.0e-1", "fastest_over_slowest": "1.2e2, 46, 15, 8.3"}, "exchange with a surface atom": {"prefactor": "6.0e12, 5.9e12, 5.8e12, 5.8e12 (assumed to be that for hopping in the easiest direction, so these rates may be tenfold off or more)", "r²SCAN+rVV10": "1.9e-4, 3.9e-1, 2.3e3, 2.9e5", "PBEsol": "1.3e-4, 2.9e-1, 1.9e3, 2.4e5", "RPBE": "1.4e-2, 1.2e1, 2.7e4, 1.9e6", "fastest_over_slowest": "1.0e2, 40, 14, 7.8"}}, "routes_in_r²SCAN+rVV10": {"barrier for hopping, in the easiest direction": "Routes of this height span the whole plane. On the corrected potential one of them has 2 moves, of 3.1 and 2.4 Å, and advances by (-1.8, 5.2) Å.", "barrier for exchange with a surface atom": "On the corrected potential the Au atom that is pushed out ends 3.5 Å from where the adatom was."}, "sites_and_saddles_in_r²SCAN+rVV10": {"lowest site": {"place": "0.2 Å from a long bridge (the lattice's own site)", "nearest_neighbours_A": "2 W at 2.42, 1 W at 2.71", "height_over_the_clean_slab's_outermost_atom_A": 1.44, "most_displaced_atom_of_the_slab": "Au, by 0.25 Å", "adatom's_Bader_charge_e": 0.06, "adatom's_Hirshfeld_moment_muB": 0.0, "change_in_the_work_function_eV": -0.46, "atoms_around_the_adatom_A": "Mo 0.00 0.00 0.00; W -0.70 -1.43 -1.83; W 1.11 1.13 -1.83; W -1.66 1.17 -1.79; Au 2.05 -1.45 -1.19; W 0.22 -0.15 -4.00; Au -3.48 -1.49 -1.49; Au 0.24 3.78 -1.49"}, "saddle of the hop": {"energy_over_the_lowest_site_eV": 1.634, "place": "0.5 Å from a short bridge", "nearest_neighbours_A": "1 W at 2.32", "height_over_the_clean_slab's_outermost_atom_A": 1.74, "most_displaced_atom_of_the_slab": "Au, by 0.19 Å", "adatom's_Bader_charge_e": 0.31, "adatom's_Hirshfeld_moment_muB": 2.35, "cell's_moment_muB": 1.77, "change_in_the_work_function_eV": -0.62, "adatom's_rough_share_of_the_motion_along_the_path": 0.94, "atoms_around_the_adatom_A": "Mo 0.00 0.00 0.00; W -0.88 0.04 -2.15; Au 2.01 0.10 -1.72; W 0.02 -2.53 -2.10; W 0.94 2.59 -2.16; W -1.83 2.63 -2.11; Au -3.61 0.04 -1.72"}, "saddle of the exchange": {"energy_over_the_lowest_site_eV": 0.976, "nearest_neighbours_A": "1 W at 2.41, 1 W at 2.55, 1 W at 2.56, 1 Au at 2.59", "height_over_the_clean_slab's_outermost_atom_A": 1.08, "most_displaced_atom_of_the_slab": "Au, by 1.53 Å, with its neighbours 1 Mo at 2.59, 2 W at 2.68, 1 W at 2.71 Å", "adatom's_Bader_charge_e": 0.06, "adatom's_Hirshfeld_moment_muB": 0.0, "change_in_the_work_function_eV": -0.32, "adatom's_rough_share_of_the_motion_along_the_path": 0.35, "atoms_around_the_adatom_A": "Mo 0.00 0.00 0.00; W -1.08 -1.52 -1.53; W 1.72 -1.22 -1.43; W -1.73 1.22 -1.43; Au 1.49 2.12 0.01; W -0.02 -0.03 -3.60; W 3.56 1.30 -1.49; W 0.04 3.79 -1.49"}, "end of the exchange": {"energy_over_the_lowest_site_eV": -1.635, "nearest_neighbours_A": "2 W at 2.65, 1 Au at 2.67, 2 W at 2.69, 1 W at 2.72, 1 W at 2.77, 2 W at 3.13, 1 W at 3.16", "height_over_the_clean_slab's_outermost_atom_A": -0.31, "most_displaced_atom_of_the_slab": "Au, by 2.40 Å, with its neighbours 1 W at 2.66, 1 Mo at 2.67, 1 W at 2.98, 1 W at 3.01 Å", "place": "in the place of the atom that it pushed out", "adatom's_Bader_charge_e": 0.18, "adatom's_Hirshfeld_moment_muB": 0.0, "change_in_the_work_function_eV": -0.21, "atoms_around_the_adatom_A": "Mo 0.00 0.00 0.00; W 0.88 -2.49 -0.10; W -2.65 0.00 -0.10; Au 0.99 1.43 2.02; W 2.69 0.08 -0.06; W -0.82 2.56 -0.06; W -0.89 -1.26 -2.25; W 0.96 1.35 -2.22; W 1.84 -1.22 -2.22; W -1.76 1.33 -2.22; W -1.82 -2.58 -0.08; W 1.94 2.74 -0.09"}, "other site 1": {"energy_over_the_lowest_site_eV": 0.18, "place": "0.2 Å from a long bridge (the lattice's own site)", "nearest_neighbours_A": "1 W at 2.42, 1 Au at 2.54, 2 W at 2.62", "height_over_the_clean_slab's_outermost_atom_A": 1.38, "most_displaced_atom_of_the_slab": "Au, by 0.58 Å", "adatom's_Bader_charge_e": 0.1, "adatom's_Hirshfeld_moment_muB": 0.0, "change_in_the_work_function_eV": -0.51, "atoms_around_the_adatom_A": "Mo 0.00 0.00 0.00; W -0.93 -1.31 -1.81; Au 1.32 1.87 -1.09; W 1.80 -0.90 -1.68; W -1.45 1.39 -1.68; W 0.11 0.16 -3.93; W 0.13 -3.79 -1.79"}}, "in_the_other_searches": {"PBEsol": {"lowest site": {"place": "0.2 Å from a long bridge (the lattice's own site)", "nearest_neighbours_A": "2 W at 2.42, 1 W at 2.70", "size_of_the_adatom's_moment_muB": 0.0}, "saddle of the easiest hop": {"nearest_neighbours_A": "1 W at 2.33, 1 W at 2.56", "size_of_the_adatom's_moment_muB": 0.0}}}, "clean_surface": {"work_function_eV": {"r²SCAN+rVV10": 5.06, "PBEsol": 5.01, "RPBE": 4.8}, "top_layer's_d_band_centre_from_the_Fermi_level_eV": {"r²SCAN+rVV10": {"Au": -4.18, "W": -0.02}}}, "free_atom": {"moment_muB": {"r²SCAN+rVV10": 6.0, "PBEsol": 6.0, "RPBE": 6.0}}, "run_times": ["r²SCAN+rVV10 relaxation of a bulk metal in the DFT code (1 atoms): 9 s on 8 vCPUs (AMD EPYC).", "r²SCAN+rVV10 relaxation of a clean slab (64 atoms): 430 s on 16 vCPUs (AMD EPYC).", "search for sites and paths on the learned potential PET-MAD-S v1.6.0 (65 atoms): 1,700 s on 8 vCPUs (AMD EPYC).", "r²SCAN+rVV10 single points that steer the search in the DFT code, 13 runs (65 atoms): 111 to 922 s each on 16 vCPUs (AMD EPYC, AMD EPYC 9755, Intel Xeon, Intel Xeon 6975P-C, Intel Xeon Platinum 8488C).", "search for sites and paths on the learned potential PET-OMat-S v1.0.0, corrected to the DFT points so far (65 atoms): 472 s on 16 vCPUs (AMD EPYC).", "search for sites and paths on the learned potential PET-OMat-S v1.0.0, corrected to the DFT points so far, 5 runs (65 atoms): 241 to 466 s each on 8 vCPUs (AMD EPYC, Intel Xeon).", "r²SCAN+rVV10 points that settle a minimum, and its search for lower states, in the DFT code, 3 runs (65 atoms): 527 to 907 s each on 16 vCPUs (AMD EPYC, Intel Xeon).", "r²SCAN+rVV10 points that settle a saddle, and its search for lower states, in the DFT code, 2 runs (65 atoms): 1,055 to 1,553 s each on 16 vCPUs (AMD EPYC, Intel Xeon 6975P-C).", "r²SCAN+rVV10 single point of a clean slab, with the search for lower states, in the DFT code (64 atoms): 1,358 s on 16 vCPUs (Intel Xeon).", "r²SCAN+rVV10 states of a free atom in the DFT code (1 atoms): 25 s on 8 vCPUs (AMD EPYC).", "r²SCAN+rVV10 single points for the adatom's vibrations in the DFT code, 2 runs (65 atoms): 502 to 937 s each on 16 vCPUs (AMD EPYC, Intel Xeon).", "PBEsol relaxation of a bulk metal in the DFT code (1 atoms): 8 s on 8 vCPUs (AMD EPYC).", "PBEsol relaxation of a clean slab, 2 runs (64 atoms): 31 to 326 s each on 16 vCPUs (Intel Xeon, Intel Xeon 6975P-C).", "PBEsol single point of a clean slab, with the search for lower states, in the DFT code (64 atoms): 904 s on 16 vCPUs (Intel Xeon).", "PBEsol states of a free atom in the DFT code (1 atoms): 10 s on 8 vCPUs (AMD EPYC).", "PBEsol points that settle a minimum, and its search for lower states, in the DFT code, 3 runs (65 atoms): 234 to 461 s each on 16 vCPUs (AMD EPYC, Intel Xeon).", "PBEsol points that settle a saddle, and its search for lower states, in the DFT code, 3 runs (65 atoms): 405 to 966 s each on 16 vCPUs (AMD EPYC, Intel Xeon).", "PBEsol single points that steer the search in the DFT code, 4 runs (65 atoms): 256 to 748 s each on 16 vCPUs (Intel Xeon, Intel Xeon 6975P-C).", "RPBE relaxation of a bulk metal in the DFT code (1 atoms): 7 s on 8 vCPUs (AMD EPYC).", "RPBE relaxation of a clean slab, 2 runs (64 atoms): 23 to 630 s each on 16 vCPUs (AMD EPYC, Intel Xeon Platinum 8488C).", "RPBE single point of a clean slab, with the search for lower states, in the DFT code (64 atoms): 346 s on 16 vCPUs (Intel Xeon 6975P-C).", "RPBE states of a free atom in the DFT code (1 atoms): 9 s on 8 vCPUs (AMD EPYC).", "RPBE points that settle a minimum, and its search for lower states, in the DFT code, 2 runs (65 atoms): 340 to 472 s each on 16 vCPUs (AMD EPYC, Intel Xeon 6975P-C).", "RPBE points that settle a saddle, and its search for lower states, in the DFT code, 2 runs (65 atoms): 391 to 471 s each on 16 vCPUs (AMD EPYC)."]}